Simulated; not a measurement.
{"formula": "FeSe2", "space_group": "Cmce", "property": "Bader charges", "method": {"name": "r²SCAN+rVV10, with Bader's analysis of the density", "program": "our DFT code", "known_error": "In our tests on over 100 crystals, our DFT code's and VASP's mean charges of an element differed by 0.01 e in the median, and by about 0.3 e at most, in perchlorates, where our DFT code's match a calculation with all the electrons."}, "notes": ["A Bader charge is not an oxidation state: in a salt it's usually smaller, and in an alloy it also counts how the atoms share the space.", "Our own script averages the atoms' charges, and gives any maximum of the density on a bond between two like atoms of a non-metal or metalloid to those atoms.", "Electrons between the atoms, as in an electride, count as an atom's unless the density has a maximum there.", "The remaining notes are on the crystal's structure and ground state.", "Without a U, r²SCAN+rVV10 can turn an insulating sulfide or selenide with moments into a metal, as r²SCAN did GaV₄S₈ in our tests, though most such metals had no gap in HSE06 either.", "r²SCAN+rVV10 can give a metal moments that are too large, or that the real one lacks, and can choose the wrong order."], "caution": "The crystal's structure or ground state is in some doubt; see the notes after the results.", "values": {"mean_charges_e": {"Fe": 0.85, "Se": -0.43}, "mean_basin_volumes_Å3": {"Fe": 10.1, "Se": 24.7}}, "structure": {"cell": {"a": 3.544, "b": 5.817, "c": 11.546}, "sites": [["Fe", "4a", 0, 0, 0], ["Se", "8f", 0, 0.1602, 0.3814]], "relaxed_in": "r²SCAN+rVV10", "starting_structure": "a calculated one from the Alexandria database"}, "ground_state": {"method": "r²SCAN+rVV10", "program": "our DFT code", "energy_above_hull_meV_per_atom": 100, "magnetic_order": "antiferromagnetic", "kind_of_order_is_decided_in_this_method": false}, "notes_on_the_results": {"notes": ["The remaining notes are on the crystal's structure and ground state.", "The crystal's relaxation began in space group Pnma with 12 atoms in the primitive cell, and ended within 0.03 Å of the higher symmetry of space group Cmce.", "The crystal lies 100 meV per atom above another structure of this formula, a measured one (COD 9017436) in space group Pnnm.", "The magnetic order is undecided, since the lowest states are too close to rank with confidence.", "In its magnetic order, a distortion strains the crystal by up to 0.3% and shifts atoms by up to 0.02 Å, which is averaged out in the structure that is given."]}, "run_times": {"this_property": ["Our DFT code, r²SCAN+rVV10 single point with Bader charges, with its SCF unconverged (24 atoms, 180 k-points, spin-polarised): 21 min on 16 vCPUs (Intel Xeon).", "Our DFT code, r²SCAN+rVV10 single point with Bader charges (24 atoms, 180 k-points, spin-polarised): 19 min on 32 vCPUs (Intel Xeon).", "Together these used 16 vCPU-hours."]}}